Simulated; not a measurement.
{"formula": "Ba", "space_group": "Im-3m", "property": "relaxed structure and ground state", "method": {"name": "LAK", "program": "VASP 6.6.1", "in_general": "The crystal is relaxed with density functional theory in VASP, a plane-wave PAW code, using LAK, a meta-GGA functional, with spin. DFT starts from a learned potential's guess (PET-MAD or PET-OMat) where that lies near the starting structure, and from the starting structure too where the guess goes far. A few collinear magnetic orders are tried wherever a moment survives, and the relaxation keeps the starting symmetry unless such an order lowers it. All this is at 0 K, for perfectly ordered crystals, without zero-point energy, spin–orbit coupling, a Hubbard U or long-range dispersion forces. VASP gives the energies, forces and stresses, and our own optimiser moves the atoms and the cell, with the stress corrected for the finite cutoff."}, "values": {"volume_Å3_per_atom": 68.61, "density_g_per_cm3": 3.32, "formation_energy_eV_per_atom": 0.0, "band_gap_eV": 0.0, "magnetic_order": "none"}, "structure": {"cell": {"a": 5.158}, "sites": [["Ba", "2a", 0, 0, 0]], "relaxed_in": "LAK", "starting_structure": "a measured one from the Crystallography Open Database", "before_relaxation": {"space_group": "Im-3m", "cell": {"a": 5.025}, "sites": [["Ba", "2a", 0, 0, 0]]}}, "measured": ["Measured at 300 K: a = 5.025 Å (Wyckoff, Crystal Structures, volume 1, 1963; COD 9008529). The relaxed volume is 8.2% larger."], "notes_on_the_results": {"notes": ["Relaxed Ba: space group Im-3m, 1 atom in the primitive cell, 68.61 Å³ per atom, 3.32 g/cm³", "Neighbours: Ba has 14 Ba (8 at 4.47 and 6 at 5.16 Å).", "Formation energy: 0.000 eV per atom, from bcc Ba (space group Im-3m).", "Magnetism: no moments survive from a start with parallel spins.", "Band gap (LAK): none, so it is a metal. The density of states at the Fermi level, averaged over about 0.1 eV, is 1.19 per eV per atom."]}, "run_times": {"this_calculation": ["VASP, LAK single point (1 atom, 5×5×5 k-mesh, spin-polarised, light settings): 28 s on 4 vCPUs (AMD EPYC).", "The learned potential PET-OMat, finite-difference Hessian to precondition DFT's relaxation, 2 runs (1 atom): 9 s each on 4 vCPUs (AMD EPYC).", "VASP, LAK relaxation, 2 runs (1 atom): 65 s (9×9×9 k-mesh, 4 steps) and 65 s (12×12×12 k-mesh, 3 steps) on 4 vCPUs (AMD EPYC).", "VASP, LAK single point with band energies (1 atom, 9×9×9 k-mesh, bands at 72 k-points): 40 s on 4 vCPUs (AMD EPYC).", "Together these used 14 vCPU-minutes."]}}